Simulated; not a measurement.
{"formula": "CaYPtCu", "space_group": "Amm2", "property": "optical response and colour of a metal", "method": {"name": "r²SCAN", "program": "dft", "known_error": "In our tests on 21 metals, its reflectance near 633 nm missed the measured one by 4 percentage points in the median, but by 19 to 28 in copper, TiN and AuAl₂, and in an earlier test by 38 in VN."}, "notes": ["The spectrum is that of independent particles, without local fields or spin–orbit coupling. The free electrons' damping isn't calculated, but taken as 0.1 eV. The transitions between bands are smeared by 0.1 eV, and their lifetimes, which would smooth peaks and dips, are left out.", "A reflectance is a flat surface's at normal incidence, and the colour is that of its mirror reflection in daylight. They and ε are means over polarisations. The film is free-standing and has that mean ε, and the sunlight is AM1.5G. The sphere is far smaller than the wavelength, and a value for a range is a mean over photon energy.", "r²SCAN puts the filled d bands of Cu too high, so any transitions from them begin too low, in a true metal by some tenths of an eV.", "The lowest plasmon is taken as the first energy at which ε₁ rises through zero with an ε₂ under 2, or under 5 if that zero is sharp. The strongest peak of energy loss can lie far higher. Over 8 eV ε₁ often grazes zero, so the plasmon can be many eV wide, and another zero could have counted. Its energy hasn't been tested against measurement."], "values": {"unscreened_plasma_energy_of_free_electrons_eV": 4.0, "least_unscreened_plasma_energy_over_polarisations_eV": 3.28, "polarisation_of_plasmon_and_onset": "along a", "lowest_plasmon_eV": 11.31, "interband_onset_eV": null, "reflectance_percent": {"450 nm": 47, "550 nm": 50, "633 nm": 58, "650 nm": 59}, "permittivity_at_633_nm": {"ε1": -6.0, "ε2": 14}, "interband_ε2": {"0.5 eV": 44, "0.75 eV": 53, "1 eV": 39, "1.25 eV": 26, "1.5 eV": 18, "2 eV": 13, "3 eV": 9.4, "5 eV": 5.3}, "plasmonic_quality_−ε1/ε2_at_633_nm": 0.43, "colour_CIELAB": {"L*": 77, "a*": 4, "b*": 4, "C*": 6}, "sunlight_absorbed_by_an_opaque_piece_percent": 41, "daylight_through_a_10_nm_film_percent": 35, "width_of_hyperbolic_range_eV": 0.0, "absorption_of_a_small_sphere_in_water_um2_per_um3": {"400 to 700 nm": 23, "700 to 1350 nm": 6.2}, "mean_interband_ε2_from_800_to_2500_nm": 37}, "structure": {"cell": {"a": 4.223, "b": 3.927, "c": 10.823}, "sites": [["Ca", "2a", 0, 0, 0], ["Y", "2b", 0.5, 0, 0.2808], ["Pt", "2a", 0, 0, 0.7192], ["Cu", "2b", 0.5, 0, 0.5758]], "relaxed_in": "r²SCAN", "starting_structure": "a calculated one from the Alexandria database"}, "ground_state": {"method": "r²SCAN", "program": "dft", "energy_above_hull_meV_per_atom": 44, "magnetic_order": "none"}, "notes_on_the_results": {"notes": ["The free electrons' plasma energy is 4.00 eV (4.6 along a, 4.0 along b and 3.3 along c). The plasmon is given for light polarised along a, where the crystal conducts best. That polarisation's ε₁ first rises through zero at 6.91 eV, but with an ε₂ of 2.6 that is too damped to count as a plasmon. With such a loss a zero counts only if its width is under a fifth of its energy, and this one's width is 2.95 eV. The lowest zero that is sharp, or has little loss, is the plasmon at 11.31 eV.", "Up to 8 eV, the mean ε₂ of the transitions between bands has a local peak of 53 at 0.7 eV. For light polarised along a, the ε₂ of the transitions between bands is already over 1 at 0.3 eV, the lowest energy that is looked at, so no onset is given. A clear window, in which it stays under 1 just above the plasmon, is looked for only where the plasmon lies under 5 eV.", "At 633 nm, depending on the polarisation, it reflects 62% along a, 54% along b and 59% along c, a contrast of 8 points.", "The absorption of a small sphere of it in water has no strong, clear peak between 0.5 and 5 eV, but rises to 91 μm² per μm³ by 5 eV. The sphere's plasmon needs ε₁ near −3.5 and a small ε₂.", "From 2.37 eV to 2.88 eV, ε₁ is negative for one polarisation and positive for another, and that is the widest of several such stretches. But to count as hyperbolic it has to be larger in size than ε₂ in both, and no such range is 0.05 eV wide. Within that stretch it comes nearest at 2.72 eV, where ε is −7.5 + 13i along a, 2.6 + 11i along b and −1.4 + 6.7i along c."]}, "run_times": {"this_property": ["r²SCAN single point with independent-particle optics (4 atoms, 672 k-points, 336-point k-mesh for the optics, 71 bands, k·p interpolation between the k-points): 50 s on 4 vCPUs (AMD EPYC)."]}}